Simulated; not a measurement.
{"material": "amorphous Ge₆Sb₆Te₈₈", "nominal_atomic_percent": {"Ge": 6.0, "Sb": 6.0, "Te": 88.0}, "how_its_cells_were_made": "A learned potential (a NEP) cooled 6 melts of about 100 atoms (starting temperature 1200 K) at 0.7 K/ps, under 0.3 GPa, and another, PET-MAD, annealed them. VASP, in r²SCAN+rVV10 without spin, then relaxed each glass's atoms and volume at 0 K. The melts were cooled under a load, which was chosen to bring six trial glasses near their measured densities. So fast a quench leaves more disorder than a real glass has, and the composition may really crystallise or unmix.", "cell": "Number 6 of 6. One cell's values scatter about the glass's.", "atoms_in_the_cell": {"Ge": 6, "Sb": 6, "Te": 88}, "structure": {"method": "A learned potential's quench, last relaxed in r²SCAN+rVV10 by our DFT code.", "cubic_cell_side_angstrom": 15.252, "positions_angstrom": {"Ge": [[5.36, 0.76, 7.89], [9.02, 2.16, 11.51], [12.97, 2.06, 8.27], [2.1, 1.94, 14.81], [14.02, 2.18, 1.77], [10.25, 7.64, 8.4]], "Sb": [[12.07, 13.79, 1.73], [1.82, 12.39, 10.75], [12.91, 7.79, 5.19], [12.37, 13.92, 6.73], [12.29, 3.81, 13.76], [15.18, 5.65, 11.35]], "Te": [[14.23, 13.78, 3.59], [0.49, 3.83, 0.58], [3.34, 1.01, 5.99], [0.76, 9.06, 13.22], [6.41, 4.93, 11.43], [14.78, 7.45, 7.34], [14.22, 6.55, 2.99], [11.05, 13.85, 9.29], [3.7, 10.98, 13.31], [6.33, 11.79, 14.07], [9.78, 11.26, 12.03], [13.16, 0.53, 15.19], [4.63, 13.58, 8.88], [6.63, 7.05, 6.99], [1.47, 5.79, 6.21], [10.09, 0.06, 12.68], [9.01, 11.17, 0.96], [8.44, 11.71, 9.55], [5.94, 14.69, 14.44], [7.98, 5.11, 3.07], [1.84, 4.73, 9.52], [3.09, 14.69, 12.07], [7.62, 9.28, 5.6], [1.28, 10.21, 6.96], [4.52, 6.44, 1.2], [9.98, 2.5, 1.49], [3.6, 8.55, 7.39], [9.12, 5.24, 14.41], [10.88, 7.37, 0.13], [2.56, 3.61, 2.97], [6.42, 11.16, 7.27], [0.56, 0.73, 3.06], [1.96, 6.47, 13.21], [1.75, 8.81, 0.97], [1.53, 7.45, 3.53], [11.85, 7.67, 10.52], [3.43, 7.69, 10.09], [12.41, 11.92, 14.83], [9.67, 0.27, 3.25], [0.44, 9.26, 10.41], [12.35, 4.44, 9.17], [3.62, 14.81, 3.59], [7.82, 7.78, 9.51], [8.1, 3.92, 7.94], [4.43, 3.6, 5.16], [3.74, 10.27, 4.2], [0.24, 13.82, 8.83], [11.42, 10.97, 3.34], [14.5, 3.03, 12.18], [9.85, 6.8, 4.14], [0.91, 11.36, 1.67], [12.94, 9.63, 1.05], [13.89, 10.49, 4.77], [1.86, 12.99, 6.72], [7.15, 14.8, 6.22], [5.57, 6.38, 3.83], [6.7, 8.72, 13.73], [2.3, 1.99, 10.58], [13.17, 10.59, 7.67], [10.13, 12.83, 5.33], [5.1, 9.79, 11.1], [8.04, 8.57, 1.1], [7.25, 12.27, 3.01], [11.61, 1.34, 6.17], [10.32, 4.63, 11.78], [6.59, 2.34, 12.45], [12.09, 3.77, 2.71], [10.43, 9.9, 7.04], [5.12, 12.7, 5.19], [12.81, 0.48, 10.38], [8.6, 15.1, 15.05], [15.0, 12.35, 12.64], [9.04, 1.54, 8.97], [0.2, 1.77, 7.43], [6.74, 13.65, 10.69], [5.72, 4.33, 0.03], [1.0, 14.76, 13.98], [5.51, 4.28, 8.91], [4.25, 2.1, 1.33], [5.1, 10.71, 1.82], [3.14, 12.73, 0.79], [10.93, 5.55, 6.77], [7.49, 1.63, 4.44], [14.98, 3.73, 5.5], [9.18, 8.57, 12.28], [13.29, 6.38, 14.19], [3.33, 3.26, 12.86], [13.0, 10.25, 10.75]]}}, "density": {"method": "The volume that VASP's r²SCAN+rVV10 gave after the learned potential's quench.", "known_error": "It was about 4% under the measured density in 32 chalcogenide glasses and films.", "g_per_cm3": 5.8}, "thermal_conductivity": {"method": "Calculated by the harmonic theory of Allen and Feldman, in r²SCAN+rVV10 without spin, by our plane-wave PAW DFT code. That relaxed the cell's atoms again at its volume, to 0.003 eV/Å, and found its force constants by perturbation theory, at 300 eV and Γ. They were interpolated to 4×4×4 wavevectors. The long-ranged forces of the Born charges are left out in this cell, where the filled and empty levels at that k-point, which may be a defect's, lie within 0.5 eV, and the levels there are smeared by 0.05 eV. A mode's diffusivity sums its couplings to the others by the heat flux, and we gave that sum's delta function a Gaussian's standard deviation of 0.25 meV, which is four spacings of the lower half of the modes. The modes have Bose–Einstein statistics, and the structure is frozen at every temperature. Anharmonicity, the long free paths of sound waves, any electrons' heat and a film's interfaces are left out.", "known_error": "It usually reads low, and it failed its check on changes. For about 35 chalcogenide glasses and films at room temperature, it gave a median of about 0.75 of the measured value, and 0.6 to 1.15 for eight in ten. Most bulk selenides read about 0.7, as did Ge₂Sb₂Te₅, the best-measured film, while one laboratory's films and two Te-rich glasses mostly read high. It followed the changes among bulk Ge–Ga–Se glasses, but among like tellurides it did worse than assuming none. Other temperatures are unchecked, and many such glasses soften or crystallise below 600 K.", "at_300_k_w_per_m_k": 0.141, "along_x_y_and_z_at_300_k_w_per_m_k": [0.14, 0.141, 0.142], "by_temperature_w_per_m_k": {"100 K": 0.134, "150 K": 0.138, "200 K": 0.14, "250 K": 0.14, "300 K": 0.141, "400 K": 0.141, "500 K": 0.141, "600 K": 0.142}}, "run_times": ["r²SCAN+rVV10 relaxation, perturbation theory and Allen–Feldman sums in our DFT code (100 atoms): 3,450 s on 16 vCPUs (AMD EPYC)."]}